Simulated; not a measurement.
{"material": "amorphous SiO₂/largely crystalline HfO₂ with an oxide layer of 75% Sc and 25% Ti", "family": "dipole layers between amorphous silica and largely crystalline hafnia", "design": {"dopant": "Ti", "codopant": "Sc", "share": 75}, "added_cations_1e14_per_cm2": {"Sc": 5.44, "Ti": 1.81}, "method": "Learned potentials made this structure. NEP89 quenched the two films, and PET-MAD relaxed them, and then, with every mass set to 25 u, melted the middle of the stack at 5000 K, held it at 3200 K for 4.5 ps, cooled it to 1400 K in 9 ps and then to 100 K, and relaxed it. r²SCAN at 500 eV (PAW, Γ point, dipole correction) then relaxed it for up to 12 steps, towards 0.12 eV/Å. Atoms tagged 0 stayed where the potentials put them, and those tagged 2 moved as one body. The undoped stacks' and crystalline oxides' values were calculated beforehand in the DFT code, with the same PAW files. A threshold shift is the vacuum step of a blank, which is the same stack with a layer of HfO₂, less this stack's.", "check_against_measurements": "This method missed its check: for six elements, differences between mean shifts were 0.32 V off, where 0.25 was allowed and predicting no change gives 0.44. That supports a large change's direction, and not its size. The other quantities are unchecked. Measured with Sc alone, in other stacks: −0.05 V for a whole film of its oxide, with fixed charge taken out (Adachi et al., ECS Transactions 11(4), 157, 2007). Measured with Ti alone, in other stacks: about +0.25 V for 1 nm of its oxide (Maeng et al., Applied Physics Letters 96, 082905, 2010).", "limits": "There is no silicon channel, gate metal or fixed charge, and the layer was put at the interface by hand. The potentials have no explicit long-range electrostatics. PET-MAD's energies favour large dipoles more than r²SCAN's do, so it probably exaggerates differences between layers. The slab's free faces can set its gap. The melt's height is fixed by an assumed volume for each oxide, which the added thickness mostly repeats.", "note": "This is one small glass. Its step scatters from glass to glass by 0.6 to 1.2 V, depending on the layer, so only the mean of many is a prediction. A state's shares are as the DFT code divides it among the atoms, and another division would give other shares.", "zero_of_the_shifts": "The blank only adds HfO₂ to HfO₂, which should shift nothing, yet its vacuum step lies 0.26 ± 0.05 V from that of the stack with no layer, for an unknown cause. So the zero of these shifts is unsure by about that much, and those from the blank were mostly more negative than the measured ones. This layer's mean shift is negative from the blank and positive from the stack with no layer, so the calculation doesn't show which way it moves a threshold.", "threshold_shift_of_all_cells_V": {"mean": -0.134, "standard_error": 0.06, "cells": 128, "mean_from_the_stack_with_no_layer": 0.131}, "r2SCAN": {"vacuum_step_hafnia_less_silica_eV": -1.339, "slab_gap_eV": 3.788, "highest_filled_state_shares": {"O": 0.95, "Si": 0.0, "Hf": 0.04, "Ti": 0.0, "Sc": 0.01}, "lowest_empty_state_shares": {"O": 0.24, "Si": 0.0, "Hf": 0.07, "Ti": 0.66, "Sc": 0.03}, "threshold_shift_V": -0.084, "largest_force_left_eV_per_angstrom": 0.091, "dopants": {"Sc": {"effective_coordination_number": 4.87, "oxygen_bond_angstrom": 2.071, "share_of_its_oxygens_on_Si": 0.41, "share_of_its_oxygens_on_Hf": 0.64}, "Ti": {"effective_coordination_number": 3.99, "oxygen_bond_angstrom": 1.836, "share_of_its_oxygens_on_Si": 0.25, "share_of_its_oxygens_on_Hf": 0.75}}, "Si_O_Si_bridges": 42, "oxygens_on_one_Si": 12, "O_O_bonds": 0}, "structure_from_the_learned_potentials": {"cell_angstrom": [10.5, 10.5, 29.0], "elements": "O O Si O O O O O O Si Si O Si Si Si O O O Si O O O Si O O O Si Si O O Si O O O Si O Si O O Si O O O O O Si O Si O Si Si O O Si Si Si O O O O O Si O O O O Si Si O O O O Hf Hf O Hf O O Hf O Hf O O Hf Hf O Hf O Hf O O O O O O Hf O O O O O Hf O Hf O O Hf Hf O O Hf O O O O O O O O O Hf O O O O Hf O O Hf Hf Hf O O Hf O Hf Hf O O O O O Hf O O Ti O O O O O O O O O O Sc Sc O Sc Ti Sc Sc O Sc", "tags": "100001000111110101000100000111101001000111011101100111001001000100101010111212121111222121222211111122111121212122212122121122121111222222221122111111111111111111111", "positions_angstrom": [[5.484, 4.259, 10.388], [2.27, 1.735, 8.6], [4.449, 5.534, 6.402], [8.019, 7.15, 5.409], [8.524, 3.012, 6.634], [0.257, 4.528, 10.75], [5.318, 6.712, 5.661], [0.569, 9.319, 8.85], [6.514, 10.289, 7.9], [2.728, 0.782, 9.856], [2.466, 5.763, 12.536], [6.026, 8.745, 10.165], [7.832, 8.159, 15.617], [0.711, 1.272, 11.892], [6.81, 8.898, 8.717], [7.638, 1.446, 14.091], [5.598, 1.404, 6.037], [8.336, 9.047, 9.31], [6.651, 0.181, 6.302], [6.735, 7.722, 7.607], [9.37, 0.597, 8.053], [5.743, 7.862, 12.842], [8.494, 4.187, 7.747], [1.124, 5.967, 8.525], [9.398, 8.479, 7.1], [2.342, 7.92, 7.378], [1.857, 1.486, 7.012], [9.615, 3.419, 10.389], [3.613, 1.81, 10.818], [1.997, 6.385, 11.087], [6.905, 0.006, 13.974], [7.057, 4.287, 8.447], [3.118, 3.122, 19.819], [2.818, 5.676, 6.308], [5.484, 4.293, 8.792], [1.156, 5.678, 13.577], [4.62, 2.615, 6.534], [8.17, 0.663, 5.865], [8.886, 5.684, 7.33], [6.573, 8.73, 11.722], [3.309, 6.827, 13.443], [6.743, 10.203, 12.381], [1.88, 10.378, 6.78], [7.462, 6.002, 10.531], [10.145, 2.005, 10.918], [0.773, 5.945, 10.118], [4.791, 5.529, 7.997], [8.707, 6.748, 11.269], [1.76, 2.275, 12.602], [1.972, 9.331, 8.013], [1.638, 6.504, 7.058], [8.12, 3.567, 11.016], [10.4, 0.647, 13.161], [6.864, 4.607, 11.203], [9.27, 1.555, 6.73], [6.573, 7.714, 5.988], [10.008, 6.955, 10.352], [0.367, 1.914, 6.453], [4.869, 4.063, 5.802], [4.29, 2.322, 13.395], [4.868, 2.918, 8.136], [9.285, 6.987, 6.448], [3.149, 9.836, 9.005], [6.349, 2.531, 16.221], [9.59, 3.572, 8.775], [6.321, 9.27, 5.515], [3.288, 2.705, 12.21], [9.541, 9.507, 8.356], [8.089, 8.125, 11.828], [3.066, 2.214, 6.215], [8.938, 5.835, 12.599], [0.346, 6.641, 6.057], [4.915, 4.243, 19.479], [8.413, 9.612, 19.483], [10.186, 0.406, 19.853], [3.166, 0.693, 22.053], [5.852, 5.06, 17.552], [8.416, 9.785, 21.575], [6.698, 6.883, 18.182], [6.664, 7.38, 23.588], [10.132, 1.633, 18.125], [8.322, 0.456, 17.992], [3.49, 6.893, 16.075], [4.898, 9.386, 19.458], [10.165, 5.941, 22.065], [3.162, 4.567, 23.538], [8.419, 3.276, 23.161], [3.169, 4.344, 12.162], [4.917, 8.528, 23.159], [10.009, 8.338, 19.373], [1.417, 7.057, 21.772], [4.914, 1.812, 21.768], [4.916, 7.059, 21.77], [3.164, 9.817, 23.521], [1.448, 5.556, 18.084], [6.555, 1.61, 18.27], [10.267, 1.103, 15.998], [1.373, 0.225, 17.875], [0.117, 6.266, 15.979], [6.309, 7.498, 15.502], [10.164, 7.379, 23.587], [3.166, 5.94, 22.065], [3.122, 0.375, 19.9], [1.404, 4.173, 19.488], [6.834, 8.381, 19.589], [4.972, 0.242, 17.98], [6.665, 5.943, 22.062], [3.124, 1.64, 18.311], [10.17, 2.126, 23.581], [3.068, 8.399, 19.629], [8.416, 8.531, 23.159], [3.1, 1.347, 16.146], [8.421, 4.535, 21.582], [1.42, 1.811, 21.763], [1.411, 9.782, 21.574], [6.642, 0.392, 19.959], [6.668, 9.823, 23.531], [6.377, 4.803, 12.703], [4.921, 9.784, 21.575], [10.17, 4.569, 23.539], [1.35, 9.399, 19.406], [3.166, 2.123, 23.588], [6.727, 3.105, 19.673], [3.409, 5.649, 19.767], [4.911, 4.533, 21.582], [4.915, 3.276, 23.163], [4.953, 7.81, 18.094], [6.666, 4.57, 23.533], [10.307, 6.73, 18.003], [9.78, 5.356, 14.385], [8.444, 4.291, 19.499], [1.39, 2.74, 17.974], [8.414, 7.06, 21.77], [10.168, 0.692, 22.055], [6.666, 2.129, 23.584], [1.416, 8.526, 23.159], [6.666, 0.694, 22.056], [3.168, 7.377, 23.591], [10.165, 9.821, 23.53], [8.417, 1.811, 21.768], [1.354, 8.089, 17.671], [9.869, 3.345, 14.344], [1.418, 3.275, 23.161], [1.416, 4.531, 21.579], [8.388, 3.011, 17.701], [9.455, 1.638, 14.419], [2.428, 9.053, 14.899], [10.124, 5.654, 19.881], [4.776, 2.75, 18.102], [5.417, 10.328, 14.647], [10.076, 3.088, 19.633], [8.433, 5.573, 17.873], [6.648, 5.701, 19.91], [8.677, 7.219, 14.624], [7.905, 9.615, 14.923], [8.236, 8.092, 17.209], [6.965, 6.326, 13.706], [4.425, 8.156, 14.619], [1.564, 0.293, 10.912], [4.782, 1.697, 15.134], [7.207, 4.104, 16.616], [1.633, 0.1, 15.834], [1.842, 7.098, 15.133], [7.764, 4.878, 15.126], [3.07, 6.959, 18.116]]}, "structure_after_r2SCAN": {"cell_angstrom": [10.5, 10.5, 29.0], "elements": "O O Si O O O O O O Si Si O Si Si Si O O O Si O O O Si O O O Si Si O O Si O O O Si O Si O O Si O O O O O Si O Si O Si Si O O Si Si Si O O O O O Si O O O O Si Si O O O O Hf Hf O Hf O O Hf O Hf O O Hf Hf O Hf O Hf O O O O O O Hf O O O O O Hf O Hf O O Hf Hf O O Hf O O O O O O O O O Hf O O O O Hf O O Hf Hf Hf O O Hf O Hf Hf O O O O O Hf O O Ti O O O O O O O O O O Sc Sc O Sc Ti Sc Sc O Sc", "tags": "100001000111110101000100000111101001000111011101100111001001000100101010111212121111222121222211111122111121212122212122121122121111222222221122111111111111111111111", "positions_angstrom": [[5.508, 4.25, 10.383], [2.27, 1.735, 8.6], [4.449, 5.534, 6.402], [8.019, 7.15, 5.409], [8.524, 3.012, 6.634], [0.278, 4.566, 10.73], [5.318, 6.712, 5.661], [0.569, 9.319, 8.85], [6.514, 10.289, 7.9], [2.781, 0.783, 9.824], [2.567, 5.804, 12.406], [5.997, 8.707, 10.127], [8.0, 8.221, 15.478], [0.844, 1.309, 11.88], [6.81, 8.898, 8.717], [7.751, 1.487, 13.844], [5.598, 1.404, 6.037], [8.332, 9.055, 9.312], [6.651, 0.181, 6.302], [6.735, 7.722, 7.607], [9.37, 0.597, 8.053], [5.784, 7.918, 12.812], [8.494, 4.187, 7.747], [1.124, 5.967, 8.525], [9.398, 8.479, 7.1], [2.342, 7.92, 7.378], [1.857, 1.486, 7.012], [9.651, 3.433, 10.392], [3.711, 1.807, 10.726], [2.07, 6.438, 10.978], [7.006, 0.053, 13.806], [7.057, 4.287, 8.447], [3.294, 3.019, 19.533], [2.818, 5.676, 6.308], [5.484, 4.293, 8.792], [1.251, 5.691, 13.416], [4.62, 2.615, 6.534], [8.17, 0.663, 5.865], [8.886, 5.684, 7.33], [6.584, 8.74, 11.659], [3.384, 6.878, 13.298], [6.812, 10.234, 12.222], [1.88, 10.378, 6.78], [7.508, 5.991, 10.438], [10.224, 2.05, 10.979], [0.798, 5.976, 10.102], [4.791, 5.529, 7.997], [8.731, 6.757, 11.18], [1.931, 2.292, 12.556], [1.972, 9.331, 8.013], [1.638, 6.504, 7.058], [8.15, 3.56, 11.007], [10.632, 0.623, 13.176], [6.906, 4.616, 11.161], [9.27, 1.555, 6.73], [6.573, 7.714, 5.988], [10.05, 7.007, 10.31], [0.367, 1.914, 6.453], [4.869, 4.063, 5.802], [4.504, 2.416, 13.217], [4.868, 2.918, 8.136], [9.285, 6.987, 6.448], [3.149, 9.836, 9.005], [6.588, 2.472, 15.991], [9.59, 3.572, 8.775], [6.321, 9.27, 5.515], [3.43, 2.754, 12.088], [9.541, 9.507, 8.356], [8.079, 8.093, 11.787], [3.066, 2.214, 6.215], [8.99, 5.835, 12.486], [0.346, 6.641, 6.057], [5.084, 4.146, 19.191], [8.578, 9.512, 19.184], [10.361, 0.309, 19.576], [3.336, 0.574, 21.77], [5.996, 4.998, 17.292], [8.585, 9.666, 21.292], [6.851, 6.842, 17.92], [6.834, 7.261, 23.305], [10.28, 1.583, 17.905], [8.48, 0.414, 17.74], [3.635, 6.899, 15.863], [5.051, 9.31, 19.19], [10.335, 5.822, 21.782], [3.331, 4.448, 23.255], [8.589, 3.157, 22.878], [3.251, 4.385, 12.012], [5.087, 8.409, 22.876], [10.191, 8.258, 19.153], [1.587, 6.938, 21.489], [5.084, 1.693, 21.485], [5.086, 6.94, 21.487], [3.333, 9.698, 23.238], [1.616, 5.479, 17.826], [6.708, 1.518, 17.998], [10.351, 1.154, 15.819], [1.538, 0.153, 17.548], [0.246, 6.26, 15.791], [6.491, 7.527, 15.442], [10.334, 7.26, 23.304], [3.336, 5.821, 21.782], [3.279, 0.28, 19.607], [1.579, 4.084, 19.216], [6.993, 8.29, 19.346], [5.131, 0.16, 17.692], [6.835, 5.824, 21.779], [3.268, 1.565, 18.026], [10.339, 2.008, 23.298], [3.22, 8.311, 19.389], [8.586, 8.412, 22.876], [3.214, 1.387, 15.868], [8.59, 4.416, 21.299], [1.59, 1.692, 21.48], [1.581, 9.664, 21.291], [6.795, 0.292, 19.675], [6.838, 9.704, 23.248], [6.419, 4.89, 12.647], [5.091, 9.665, 21.292], [10.34, 4.45, 23.256], [1.521, 9.334, 19.111], [3.336, 2.004, 23.305], [6.89, 3.017, 19.376], [3.573, 5.542, 19.509], [5.081, 4.414, 21.299], [5.085, 3.157, 22.88], [5.098, 7.736, 17.869], [6.836, 4.451, 23.25], [10.475, 6.667, 17.796], [9.903, 5.372, 14.223], [8.614, 4.222, 19.233], [1.538, 2.674, 17.718], [8.584, 6.941, 21.487], [10.337, 0.573, 21.772], [6.835, 2.01, 23.301], [1.586, 8.408, 22.876], [6.835, 0.575, 21.773], [3.338, 7.258, 23.308], [10.335, 9.702, 23.247], [8.587, 1.692, 21.485], [1.52, 8.003, 17.432], [10.007, 3.364, 14.151], [1.588, 3.157, 22.878], [1.586, 4.413, 21.296], [8.606, 2.989, 17.447], [9.542, 1.679, 14.27], [2.574, 9.088, 14.744], [10.291, 5.558, 19.616], [4.927, 2.672, 17.784], [5.533, 10.397, 14.499], [10.24, 3.01, 19.41], [8.584, 5.549, 17.62], [6.811, 5.607, 19.632], [8.836, 7.282, 14.481], [8.007, 9.671, 14.764], [8.437, 8.14, 17.061], [7.081, 6.398, 13.615], [4.51, 8.216, 14.521], [1.635, 0.305, 10.892], [4.923, 1.776, 14.971], [7.383, 4.07, 16.399], [1.72, 0.202, 15.484], [1.954, 7.132, 14.968], [7.905, 4.908, 14.935], [3.225, 6.882, 17.899]]}, "run_times": ["melt and quench of 2 cells with the learned potential PET-MAD, 64 runs (165 atoms): 2,443 to 5,454 s each on 4 vCPUs (AMD EPYC, Intel Xeon).", "r²SCAN relaxation, 128 runs (165 atoms): 82 to 1,142 s each on 16 vCPUs (AMD EPYC, Intel Xeon).", "HSE06 single point, 4 runs (165 atoms): 401 to 666 s each on 16 vCPUs (AMD EPYC)."]}